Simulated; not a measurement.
{"formula": "RbMnP", "space_group": "P4/nmm", "property": "altermagnetism and spin splitting", "method": {"name": "r²SCAN+rVV10", "program": "dft", "known_error": "Its classing of a given order agreed with a second analysis for all 137 antiferromagnets in our tests, so it is as sure as the calculated order and structure."}, "notes": ["In the calculated order, spins are opposed in all of the Mn–Mn pairs at 2.99 Å and in none at 4.23 Å. The real crystal's pattern can be another.", "The remaining notes are on the crystal's structure and ground state.", "Without a U, the gap in r²SCAN+rVV10 of a compound with moments on an open d shell can be several times too narrow.", "r²SCAN+rVV10 can choose the wrong magnetic order, or give one to a crystal that really has none."], "caution": "The crystal's structure or ground state is in some doubt; see the notes after the results.", "structure": {"origin_choice": 2, "cell": {"a": 4.233, "c": 8.051}, "sites": [["Rb", "2c", 0.25, 0.25, 0.3554], ["Mn", "2a", 0.75, 0.25, 0], ["P", "2c", 0.25, 0.25, 0.8357]], "relaxed_in": "r²SCAN+rVV10", "starting_structure": "a calculated one from the Materials Project"}, "values": {"is_altermagnet": false, "largest_spin_moment_within_a_sphere_μB": 3.91}, "measured": ["Measured: ordered moment 3.87 μB (powder, for Mn, 12.5 K, neutron diffraction)."], "ground_state": {"method": "r²SCAN+rVV10", "program": "dft", "energy_above_hull_meV_per_atom": 0, "magnetic_order": "antiferromagnetic"}, "notes_on_the_results": {"notes": ["It isn't an altermagnet, since a translation takes one spin's atoms to the other's, which makes the two spins' bands the same at every k-point. None of the orders that were searched is one.", "The remaining notes are on the crystal's structure and ground state.", "The crystal's relaxation moved far from the starting structure.", "The crystal's strongest bonds, judged by their lengths, formed layers before its relaxation, and now form a three-dimensional network."]}}